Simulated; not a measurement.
{"formula": "K2NaPu3O12", "space_group": "R-3m", "property": "magnetic ground state among collinear orders", "method": {"name": "r²SCAN", "program": "dft", "known_error": "On compounds of Ce, Yb and the actinides in our tests, it told rightly whether a magnet has a net moment or is an antiferromagnet in 29 of 41, and gave moments to 30 of 43 that have no magnetic order."}, "notes": ["The moments are spins alone, and a site's is that within a sphere whose radius is about 0.4 of its atom's shortest bond.", "A label such as O1 counts that element's sites, in the structure's order.", "The values with spin–orbit coupling rest on a further run, with no atom moved and the spins started along c. All the others leave it out. A small change in an actinide's spin doesn't show that the coupling matters little.", "A partly filled 5f shell has several states in r²SCAN, and a calculation can end in one that is up to 0.1 eV per atom above the lowest, with another gap and another ranking of the magnetic orders.", "The moments on plutonium are the spins alone, without the orbital moment, which opposes the spin and is usually as large or larger. The real moments on plutonium, and their order, may be quite different, or they may vanish.", "r²SCAN puts the filled 5f levels of plutonium too high and the empty ones too low, so the real gap may be much wider than r²SCAN's, as it was by 1.5 to 2 eV in our tests of three dioxides.", "With spin–orbit coupling a gap in r²SCAN is usually too narrow, so it needn't be nearer the real one than the gap without."], "caution": "Some of these results are doubtful; see the notes after them.", "structure": {"cell": {"a": 7.891, "c": 16.293}, "sites": [["K", "6c", 0, 0, 0.3934], ["Na", "3a", 0, 0, 0], ["Pu", "9d", 0.5, 0, 0.5], ["O", "18h", 0.1289, 0.8711, 0.1428], ["O", "18h", 0.1383, 0.8617, 0.726]], "relaxed_in": "r²SCAN", "starting_structure": "a calculated one from the Alexandria database"}, "values": {"magnetic_order": "ferrimagnetic", "kind_of_order_is_decided_in_this_method": false, "net_moment_μB_per_formula_unit": 1.0, "magnetisation_T": 0.04, "site_moments_μB": {"Pu": [0.99, -1.0], "O1": [-0.01, -0.08], "O2": [0.04, -0.04]}, "with_spin_orbit": {"sizes_of_spin_moments_μB": {"Pu": 0.95}, "net_spin_moment_μB_per_formula_unit": 0.97}, "without_it_on_the_same_k_points": {"sizes_of_spin_moments_μB": {"Pu": 0.99}, "net_spin_moment_μB_per_formula_unit": 1.0}, "list_of_orders": [{"order": "spins opposed in 2/3 of the Pu–Pu pairs at 3.95 Å, 1/3 at 5.89 Å and 2/3 at 6.83 Å", "energy_meV_per_magnetic_atom": -7.4}, {"order": "the ground state's order (spins opposed in 2/3 of the Pu–Pu pairs at 3.95 Å, 2/3 at 5.89 Å and 2/3 at 6.83 Å)", "energy_meV_per_magnetic_atom": -7.4}, {"order": "spins opposed in 2/3 of the Pu–Pu pairs at 3.95 Å, 1/3 at 5.89 Å and 1/3 at 6.83 Å", "energy_meV_per_magnetic_atom": -7.0}, {"order": "spins opposed in none of the Pu–Pu pairs at 3.95 Å, all at 5.89 Å and none at 6.83 Å", "energy_meV_per_magnetic_atom": -0.1}, {"order": "parallel spins", "energy_meV_per_magnetic_atom": 0}]}, "ground_state": {"method": "r²SCAN", "program": "dft", "energy_above_hull_meV_per_atom": 79}, "notes_on_the_results": {"notes": ["By their coarse meshes of k-points, the list's energies can be several meV off.", "The magnetic order is undecided, since the lowest states are too close to rank with confidence. One of them has opposed spins and no net moment, and the values are for another. Spins are opposed in 2/3 of the Pu–Pu pairs at 3.95 Å.", "This is the lowest state found from six collinear starts. The list's distances and energies, per Pu, are from rougher runs with fewer k-points, on the structure relaxed from parallel spins. With the full k-points, and relaxed only where that promised a gain, this state lies 7.4 meV per Pu below parallel spins. Relaxing this order promised next to no gain, so its structure is the one to which the parallel start relaxed. The list leaves out the state without moments, which lies at +667."]}}